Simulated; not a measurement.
{"formula": "Ti6CS2", "space_group": "C2/m", "property": "relaxed structure and formation energy", "method": {"name": "r²SCAN", "program": "dft", "known_error": "On compounds other than oxides and halides in our tests, it missed measured formation enthalpies by 0.06 eV per atom and volumes by 1.6% on average. Its competing phases and elements may have used any of our builds. Put on one zero, their energies agreed within 0.13 meV per atom in nine of ten, but about one magnetic run in fifty ended in another state."}, "notes": ["A learned potential took the relaxation's first steps, and DFT finished it. No distortion of lower symmetry was looked for, except any that an order of spins or orbitals brings, so the crystal may be unstable against one.", "The hull is built from a list of measured and predicted phases of these elements, in the same method. Most of those were relaxed by a learned potential and then loosely by DFT, which in a few left the potential's cell as it was.", "In our tests the cohesive energies of 22 transition metals missed by 0.4 eV per atom on average, and a compound carries its elements' errors in proportion.", "The states at the Fermi level are averaged over about 0.1 eV.", "A label such as Ti1 counts that element's sites, in the structure's order.", "Our list of phases has no other structure of this formula, so none was compared."], "structure": {"cell": {"a": 10.017, "b": 3.221, "c": 7.702, "beta": 90.9}, "sites": [["Ti", "4i", 0.0539, 0, 0.7377], ["Ti", "4i", 0.3554, 0, 0.5585], ["Ti", "4i", 0.365, 0, 0.9498], ["C", "2a", 0, 0, 0], ["S", "4i", 0.2545, 0, 0.2508]], "relaxed_in": "r²SCAN", "before_relaxation": {"source": "a calculated one from the Alexandria database", "space_group": "C2/m", "cell": {"a": 10.057, "b": 3.23, "c": 7.722, "beta": 90.93}, "sites": [["Ti", "4i", 0.0545, 0, 0.7377], ["Ti", "4i", 0.356, 0, 0.5589], ["Ti", "4i", 0.3653, 0, 0.9491], ["C", "2a", 0, 0, 0], ["S", "4i", 0.2546, 0, 0.2514]]}}, "values": {"formation_energy_eV_per_atom": -1.05, "energy_above_hull_meV_per_atom": 10, "cohesive_energy_eV_per_atom": 5.68, "band_gap_eV": 0.0, "states_at_fermi_level_per_eV_per_atom": 0.62, "unenhanced_sommerfeld_coefficient_mJ_per_K2_per_mol_of_atoms": 1.47, "density_g_per_cm3": 4.86, "volume_Å3_per_atom": 13.8, "magnetic_order": "none", "dimensions_of_bonding": 3, "is_polar": false, "nearest_neighbours_Å": {"Ti–C": 2.1, "Ti–S": 2.45}, "neighbours": {"Ti1": "1 C at 2.10 Å, 3 S (2 at 2.51 and 1 at 3.09 Å) and 12 Ti at 2.89 to 3.50 Å", "Ti2": "3 S (2 at 2.45 and 1 at 2.56 Å) and 11 Ti at 2.79 to 3.34 Å", "Ti3": "2 C at 2.13 Å (98° apart), 3 S (2 at 2.52 and 1 at 2.58 Å) and 11 Ti at 2.80 to 3.50 Å", "C": "6 Ti (2 at 2.10 and 4 at 2.13 Å) [CTi₆ octahedron, angles 82 to 98°]", "S": "9 Ti (8 at 2.45 to 2.58 and 1 at 3.09 Å)"}, "lowest_mixture_of_other_formulas": [{"formula": "Ti2S", "space_group": "Pnnm", "share_of_atoms": 0.5, "formation_energy_eV_per_atom": -1.209, "structure_is_from": "the Materials Project"}, {"formula": "Ti3C2", "space_group": "Fddd", "share_of_atoms": 0.278, "formation_energy_eV_per_atom": -0.903, "structure_is_from": "Alexandria"}, {"formula": "Ti3S", "space_group": "Cmcm", "share_of_atoms": 0.222, "formation_energy_eV_per_atom": -0.92, "structure_is_from": "Alexandria"}], "energy_above_that_mixture_meV_per_atom": 10}, "notes_on_the_results": {"notes": ["Through its 1 C and 3 S, Ti1 shares edges with 6 Ti, and corners with 17 Ti (Ti–S/C–Ti 62 to 180°). Through its 3 S, Ti2 shares edges with 4 Ti, and corners with 16 Ti (Ti–S–Ti 62 to 139°). Through its 2 C and 3 S, Ti3 shares edges with 11 Ti, and corners with 12 Ti (Ti–C/S–Ti 118 to 180°).", "The formation energy is relative to ω-Ti (lower in r²SCAN than its usual form), graphite and orthorhombic S₈.", "The relaxed crystal is itself among the listed phases, one from Alexandria.", "No lower state came from starting with parallel or opposed spins. The first, coarse run had moments, which died in the relaxation."]}, "run_times": {"relaxation_and_ground_state": ["The learned potential PET-MAD, first guess at the structure, which DFT may not use (9 atoms): 9 s on 4 vCPUs (AMD EPYC).", "r²SCAN single point, 4 runs (9 atoms): from 10 s (324 k-points, light settings) to 13 s (320 k-points, light settings) on 4 vCPUs (AMD EPYC), summing to 49 s.", "r²SCAN single point, 9 runs: from 8 s (9 atoms, 288 k-points, spin-polarised, light settings) to 27 s (18 atoms, 144 k-points, spin-polarised, light settings) on 16 vCPUs (AMD EPYC), summing to 2.2 min.", "r²SCAN relaxation, 3 runs (9 atoms): from 20 s (750 k-points, 5 steps) to 28 s (288 k-points, spin-polarised, 6 steps) on 16 vCPUs (AMD EPYC), summing to 72 s.", "r²SCAN single point with band energies (9 atoms, 384 k-points, bands at 501 k-points): 12 s on 16 vCPUs (AMD EPYC).", "Together these used 62 vCPU-minutes."]}}